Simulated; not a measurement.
{"material": "amorphous Si₅₄Mg₄₀B₆ oxynitride with 35% N", "nominal_atomic_percent": {"B": 2.57, "Mg": 17.12, "N": 20.02, "O": 37.18, "Si": 23.11}, "how_its_cells_were_made": "The learned potential PET-MAD-S 1.6 cooled 6 melts of about 99 atoms (starting temperature 3700 to 4300 K) at 100 to 120 K/ps, with its pressure corrected to DFT's, to 45% of their starting temperature, and then to 300 K in a few ps. VASP, in r²SCAN+rVV10 without spin, then relaxed each glass's atoms and volume at 0 K. Springs kept the hot anions from pairing. So fast a quench leaves more disorder than a real glass has, and the composition may really crystallise or unmix.", "caution": "Some of these results are doubtful; see the notes after them.", "cells": 6, "density": {"method": "The volume that VASP's r²SCAN+rVV10 gave after the learned potential's quench.", "known_error": "It was 4% from the measured density (root mean square) in 45 oxide glasses and dense films.", "g_per_cm3": 2.79}, "thermal_conductivity": {"method": "Calculated by the harmonic theory of Allen and Feldman, in r²SCAN+rVV10 without spin, by our plane-wave PAW DFT code. That relaxed each cell's atoms again at its volume, to 0.003 eV/Å, and found its force constants by perturbation theory, at 500 eV and Γ. They were interpolated to 4×4×4 wavevectors, with the long-ranged forces of the Born charges. A mode's diffusivity sums its couplings to the others by the heat flux, and we gave that sum's delta function a Gaussian's standard deviation of 1.4 to 1.6 meV, which is four spacings of the lower half of the modes. The modes have Bose–Einstein statistics, and the structure is frozen at every temperature. Anharmonicity, the long free paths of sound waves, any electrons' heat and a film's interfaces are left out.", "known_error": "It usually reads low, and it failed its check on films. For about 55 bulk oxide glasses at room temperature, it gave a median 0.8 of the measured value, and 0.65 to 1.1 for eight in ten. About a quarter of those were measured as diffusivities, which we multiplied by our own heat capacities. For 19 oxide and nitride films the median was 0.8 too, but that range was 0.5 to 1.6, and it predicted the changes between one laboratory's films no better than assuming none. In–Zn and In–Ga–Zn oxides read 0.45 to 0.75, and no oxide of Hf or Zr could be checked. Other temperatures are nearly unchecked, and the cold values can be much lower still, as Si₃N₄'s was at 100 K.", "numerical_tests": "In tests on three to fourteen oxide cells each, other k-points, a higher cutoff or HSE06 moved the value at 300 K by under 2%. Twice the atoms moved Al₂O₃'s by 2%, and SiO₂'s by −1 ± 8%. VASP's force constants, with our own sum, agreed within 3% in two cells.", "cautions": ["Some of these results are doubtful; see the notes after them."], "at_300_k_w_per_m_k": 1.14, "its_standard_error_over_the_cells": 0.02, "by_cell_at_300_k_w_per_m_k": {"1": 1.21, "2": 1.13, "3": 1.15, "4": 1.07, "5": 1.18, "6": 1.12}, "thermal_diffusivity_at_300_k_mm2_per_s": 0.518, "by_temperature_w_per_m_k": {"100 K": 0.505, "150 K": 0.754, "200 K": 0.93, "250 K": 1.05, "300 K": 1.14, "400 K": 1.26, "500 K": 1.33, "600 K": 1.37}, "notes_on_the_results": {"cautions": ["In cells 3 and 5, halving or doubling the Gaussian changes the value at 100 K by 10 to 12%."]}}, "minimum_thermal_conductivity": {"method": "Cahill and Pohl's formula, for comparison, with the speeds of sound from Voigt's averages of VASP's r²SCAN+rVV10 elastic constants. For those a learned potential proposed how the ions follow a strain.", "known_error": "For about 75 oxides and nitrides, the value at 300 K was a median 1.0 times the measured one, and 0.7 to 1.6 for eight in ten. Such cells' Young's moduli average about a fifth under the measured ones, so the speeds are probably a tenth low.", "longitudinal_and_transverse_speeds_km_per_s": [7.72, 4.32], "at_300_k_w_per_m_k": 1.4, "at_high_temperature_w_per_m_k": 1.8}, "thermodynamics": {"method": "Our harmonic sums over the same r²SCAN+rVV10 modes of our DFT code, at constant volume.", "known_error": "They weren't checked against measurements. They leave out anharmonicity, expansion, the glass transition and the configurational entropy.", "heat_capacity_j_per_g_k": {"100 K": 0.251, "150 K": 0.425, "200 K": 0.571, "250 K": 0.692, "300 K": 0.789, "400 K": 0.931, "500 K": 1.02, "600 K": 1.08}, "vibrational_entropy_at_300_k_j_per_k_and_mole_of_atoms": 13.6, "zero_point_energy_mev_per_atom": 97.2}, "vibrations": {"method": "Our sums over the same harmonic r²SCAN+rVV10 modes and Allen–Feldman diffusivities of our DFT code, with the cells pooled. A participation ratio is 1 where all atoms share a mode's energy equally.", "known_error": "They weren't checked against measurements. In four cells of various glasses, VASP's wavenumbers agreed within about 5 cm⁻¹ (root mean square). So small a cell describes the lowest band poorly, and overstates a localised mode's participation ratio.", "columns": ["per cent of the modes", "their mean diffusivity in mm²/s", "per cent of the conductivity at 300 K", "their mean participation ratio at Γ", "per cent of the infrared intensity at Γ, by the Born charges of every cell"], "by_wavenumber_per_cm": {"0 to 100": [2.9, 1.262, 11.3, 0.32, 0.3], "100 to 200": [11.9, 0.723, 25.4, 0.42, 1.9], "200 to 300": [14.7, 0.598, 24.1, 0.43, 4.4], "300 to 400": [13.9, 0.511, 17.6, 0.46, 6.1], "400 to 500": [12.5, 0.414, 11.1, 0.46, 9.3], "500 to 600": [9.7, 0.302, 5.3, 0.38, 8.2], "600 to 700": [6.4, 0.177, 1.7, 0.28, 5.4], "700 to 800": [5.5, 0.15, 1.0, 0.21, 7.5], "800 to 900": [6.1, 0.15, 0.8, 0.17, 16.9], "900 to 1000": [6.9, 0.196, 0.9, 0.17, 16.9], "1000 to 1100": [5.3, 0.209, 0.6, 0.14, 11.1], "1100 to 1200": [2.5, 0.192, 0.2, 0.08, 5.2], "1200 to 1300": [0.9, 0.111, 0.0, 0.03, 2.8], "1300 to 1400": [0.3, 0.045, 0.0, 0.02, 1.1], "1400 to 1500": [0.3, 0.063, 0.0, 0.02, 1.5], "1500 to 1600": [0.1, 0.079, 0.0, 0.02, 0.4], "1800 to 1900": [0.1, 0.114, 0.0, 0.02, 1.2]}}, "dielectric_response": {"method": "Perturbation theory in r²SCAN+rVV10 by our DFT code, on a shifted 2×2×2 mesh, with the ions' part from the harmonic modes at Γ. One soft mode can dominate that part in a cell, so these are medians over every cell.", "known_error": "These weren't themselves checked against measurements. In 356 oxide cells both constants were a median 2% above those of a method in VASP, whose static constant erred by about 25% against measured oxides. That one was 1.6 to 1.8 times too high for five of nine films with much La or Zr, and only 0.4 to 0.6 of the four highest measured constants, those of Nb₂O₅, SrTa₂O₆, LaLuO₃ and a bismuth borate.", "electronic_dielectric_constant": 3.03, "static_dielectric_constant": 7.84, "mean_born_charges_e": {"B": 2.01, "Mg": 2.07, "N": -2.15, "O": -1.84, "Si": 3.06}}, "notes_on_the_results": {"caution": ["In these cells, as last relaxed in r²SCAN+rVV10 by our DFT code, boron has only two neighbours within 2 Å at 2 of 15 sites. The learned potential's fast quench often leaves such atoms, which a real glass needn't have. In r²SCAN+rVV10, cells with them typically have a harmonic mode at 1,800 to 2,100 cm⁻¹, which cells without them lack."]}, "run_times": ["r²SCAN+rVV10 relaxation, perturbation theory with a field and Allen–Feldman sums in our DFT code, 6 runs (96 to 103 atoms): 373 to 466 s each on 16 vCPUs (AMD EPYC)."]}